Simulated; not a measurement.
{"formula": "CoPt5P", "space_group": "P4/mmm", "property": "orbital make-up of the electronic states", "method": {"name": "r²SCAN, with Löwdin's projections of the states", "program": "our DFT code", "known_error": "In our tests on 61 crystals, our DFT code and VASP agreed within 0.05 eV on a centre and 1 point on a share nine times in ten, but another choice of orbitals often changes a share by 10 to 60% of itself, and typically moves a centre by 0.1 eV, or by 0.3 for an early metal's d and 0.7 for a metal's p."}, "notes": ["Our DFT code projects the states on free atoms' orbitals, made orthogonal by Löwdin's method, and our own script averages over energy, so counts and shares are approximate.", "A shell's centre is the mean energy of the middle 80% of its filled states, over all its element's atoms, and its marks are the means around their 10% and 90% points. Its count includes its share of the bonds, so a formally empty shell has one too.", "Energies are from the Fermi level, and states are counted down to −12 eV, or −17 for P 3p. A shell may have gaps between its marks, so its centre is a mean and needn't be a level. Weight in a distant band can pull a mark far out, and the centre too.", "Densities of states are of both spins, and are converged to about 5%, except beside narrow peaks and in dips. Those at the Fermi level are averaged over about 0.1 eV, so beside a steep edge they take in its tail.", "The rest of the states lies in shells that aren't named, such as most elements' outer s, or in no orbital, as between the atoms. Most metals' empty p shells aren't projected on, so their neighbours' counts and shares take in part of that weight.", "These states are calculated without spin–orbit coupling, which would split Pt 5d.", "The remaining notes are on the crystal's structure and ground state.", "r²SCAN can give a metal moments that are too large, or that the real one lacks, and can choose the wrong order."], "structure": {"cell": {"a": 3.88, "c": 6.923}, "sites": [["Co", "1a", 0, 0, 0], ["Pt", "1c", 0.5, 0.5, 0], ["Pt", "4i", 0, 0.5, 0.2885], ["P", "1d", 0.5, 0.5, 0.5]], "relaxed_in": "r²SCAN", "starting_structure": "a calculated one from the Alexandria database"}, "values": {"filled_shells": {"Co 3d": {"electrons_per_atom": 7.5, "centre_eV": -2.88, "lower_mark_eV": -5.1, "upper_mark_eV": -0.7}, "Pt 5d": {"electrons_per_atom": 8.9, "centre_eV": -3.54, "lower_mark_eV": -6.2, "upper_mark_eV": -1.1}, "P 3p": {"electrons_per_atom": 3.5, "centre_eV": -6.27, "lower_mark_eV": -8.4, "upper_mark_eV": -1.6}}, "states_at_the_fermi_level_per_eV_per_atom": 0.43, "mean_states_per_eV_per_atom_in_ranges_from_the_fermi_level": {"−1.5 to 0 eV": 0.92, "−0.3 to 0 eV": 0.64, "0 to 0.3 eV": 0.28, "0 to 1.5 eV": 0.49}, "shares_at_the_fermi_level_percent": {"Pt 5d": 68, "Co 3d": 14, "P 3p": 5, "the rest": 14}, "states_at_the_fermi_level_per_eV_per_atom_of_its_element": {"Co 3d": 0.41, "Pt 5d": 0.4, "P 3p": 0.14}}, "ground_state": {"method": "r²SCAN", "program": "our DFT code", "energy_above_hull_meV_per_atom": 0, "magnetic_order": "antiferromagnetic"}, "notes_on_the_results": {"notes": ["Within 1.5 eV of the Fermi level the density of states, per eV and atom and averaged over about 0.1 eV, is highest (1.50) at the lower end of that range. Within 1.5 eV of the Fermi level it is lowest (0.18) at +0.40 eV."]}, "run_times": {"this_property": ["Our DFT code, r²SCAN single point with density of states (28 atoms, 225 k-points, 1,377-point k-mesh for the density of states, spin-polarised): 4.1 min on 16 vCPUs (AMD EPYC)."]}}